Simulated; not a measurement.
{"formula": "KSrSbS4", "space_group": "P2_1/m", "property": "Mössbauer parameters", "of": {"nucleus": "121Sb"}, "method": {"name": "r²SCAN+rVV10", "program": "dft", "known_error": "In our tests its isomer shifts missed 16 measured ones by 0.5 mm/s on average, and its quadrupole couplings missed 83 measured ones of various elements, three of them Sb's, by 10% in the median."}, "notes": ["The parameters are for atoms at rest. Velocities are for the γ ray of 37.13 keV. The coupling is eQVzz, for the ground level's tabulated quadrupole moment Q of −543 mb (Stone, IAEA, INDC(NDS)-0833, 2021).", "The isomer shift is against InSb, from the density at the nucleus by a straight line that is fitted to the measured shifts of 16 sites. In our tests that line put InSb itself at +0.47 mm/s, and not at zero. How well it ranks similar crystals hasn't been tested.", "Spin–orbit coupling is left out, which can move the gradients at and beside Sb. In our tests it moved some heavy elements' by next to nothing, and Bi's in Bi₂Se₃ by over half.", "The remaining notes are on the crystal's structure and ground state.", "The gap in r²SCAN+rVV10 is typically 20 to 30% too narrow, by our tests."], "structure": {"cell": {"a": 7.032, "b": 6.906, "c": 8.589, "beta": 107.15}, "sites": [["K", "2e", 0.2388, 0.25, 0.4375], ["Sr", "2e", 0.2674, 0.25, 0.9414], ["Sb", "2e", 0.7211, 0.25, 0.8087], ["S", "2e", 0.9155, 0.25, 0.0813], ["S", "2e", 0.9183, 0.25, 0.6349], ["S", "4f", 0.4995, 0.0111, 0.236]], "relaxed_in": "r²SCAN+rVV10", "starting_structure": "a guess, made by putting other elements into a structure that a learned potential had relaxed, and scaling its cell"}, "values": {"sites": {"Sb": {"isomer_shift_mm_per_s": 3.02, "quadrupole_coupling_mm_per_s": 1.23, "Vzz_1e21_V_per_m2": -2.81, "asymmetry": 0.45, "Vzz_axis": "at 29° to its shortest bond (to S)"}}}, "ground_state": {"method": "r²SCAN+rVV10", "program": "dft", "energy_above_hull_meV_per_atom": 25, "magnetic_order": "none"}, "notes_on_the_results": {"notes": ["By Löwdin's projections, Sb's valence shell holds 1.29 s and 2.51 p electrons, of which the p orbital along the axis of Vzz holds 0.84 electrons, and the two across it 0.84 each on average. These counts move charge from anions to cations, so they compare only between sites with like neighbours, and to about 0.03 electron. In our tests an imbalance of under 0.2 electron followed the gradient poorly. In a few test crystals an s electron was worth about −19 mm/s of shift, and a p electron +1."]}, "run_times": {"this_property": ["r²SCAN+rVV10 single point with electric field gradients (14 atoms, 96 k-points): 4 s on 16 vCPUs (AMD EPYC).", "r²SCAN+rVV10 single point (14 atoms, 96 k-points): 22 s on 16 vCPUs (Intel Xeon).", "Together these used 6.9 vCPU-minutes."]}}